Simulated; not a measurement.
{"formula": "Bi12MnO20", "space_group": "C2", "property": "effective masses", "method": {"name": "r²SCAN+U without spin–orbit coupling or phonons, as the bare bands' conductivity masses, averaged over each edge's carriers at 300 K", "program": "The DFT code and BoltzTraP2 26.3.1"}, "notes": ["A carrier's mass is the harmonic mean over directions.", "The distance to the next band is the least at one k-point, among the states within 0.1 eV of the edge.", "A density-of-states mass is that of one band with both spins which would hold as many carriers.", "Spin–orbit coupling on its heavy atoms can change the masses markedly.", "The moments are held in their order, which a real crystal may have lost at 300 K. Another order, even of nearly the same energy, can halve or double a heavy mass.", "Values are capped at 50 mₑ. A heavier mass is only rough, and the interpolation's noise can make it far too light.", "These masses can depend strongly on the U, and with the same U two codes differed by a quarter in one of our tests. Real carriers in such a crystal may hop as small polarons, which are left out.", "Coordinates of k are in the reciprocal axes of the conventional cell.", "The remaining notes are on the crystal's structure and ground state.", "In our tests on oxides, the gap in r²SCAN with a U missed measured ones by 0.5 eV on average, and was about as often too wide as too narrow.", "r²SCAN+U can choose the wrong magnetic order, or give one to a crystal that really has none."], "caution": "Some of these results are doubtful; see the notes after them.", "structure": {"cell": {"a": 14.441, "b": 10.194, "c": 10.191, "beta": 134.83}, "sites": [["Bi", "4c", 0.0167, 0, 0.3354], ["Bi", "4c", 0.019, 0.648, 0.7005], ["Bi", "4c", 0.1744, 0.3089, 0.8511], ["Bi", "4c", 0.1761, 0.1439, 0.1942], ["Bi", "4c", 0.1786, 0.5048, 0.1616], ["Bi", "4c", 0.1881, 0.343, 0.5124], ["Mn", "2a", 0, 0.8256, 0], ["O", "4c", 0.0092, 0.4593, 0.258], ["O", "4c", 0.014, 0.1892, 0.7645], ["O", "4c", 0.0999, 0.9261, 0.0028], ["O", "4c", 0.1093, 0.7437, 0.2239], ["O", "4c", 0.1312, 0.071, 0.6204], ["O", "4c", 0.1351, 0.5761, 0.6473], ["O", "4c", 0.1955, 0.6336, 0.002], ["O", "4c", 0.197, 0.0244, 0.3955], ["O", "4c", 0.2463, 0.3166, 0.3765], ["O", "4c", 0.2457, 0.3399, 0.1115]], "relaxed_in": "r²SCAN+U (U = 1.7 eV on Mn)", "starting_structure": "a measured one from the Crystallography Open Database"}, "values": {"electron_mass_mₑ": 12, "electron_masses_by_direction_mₑ": {"along a": 6.6, "along b": 14, "normal to the ab plane": 34}, "electron_density_of_states_mass_mₑ": 4.9, "effective_density_of_conduction_states_at_300_K_per_cm3": 2.7e+20, "conduction_bottom_at": "zone-boundary point k = (0, 0, 0.5)", "distance_to_the_next_conduction_band_of_its_spin_eV": 0.17, "distance_to_the_conduction_bottom_of_the_other_spin_eV": 0.62, "hole_mass_mₑ": 22, "hole_masses_by_direction_mₑ": {"normal to the ab plane": 10, "along a": 32, "along b": "over 50"}, "hole_density_of_states_mass_mₑ": 6.2, "effective_density_of_valence_states_at_300_K_per_cm3": 3.9e+20, "valence_top_at": "zone-boundary point k = (1, 0, 0)", "distance_to_the_next_valence_band_of_its_spin_eV": 0.69, "distance_to_the_valence_top_of_the_other_spin_eV": 0.91}, "ground_state": {"method": "r²SCAN+U", "program": "dft", "energy_above_hull_meV_per_atom": 23, "magnetic_order": "ferromagnetic", "kind_of_order_is_decided_in_this_method": false}, "notes_on_the_results": {"notes": ["Holes, whose edge lies at the zone-boundary point k = (1, 0, 0): 10.3 mₑ normal to the ab plane, 31.8 along a and 120 along b, with a harmonic mean of 21.9. Their density-of-states mass, that of one band with both spins which would hold as many carriers as all their valleys do, is 6.23 mₑ. At the edge's own wavevector, the next band of its spin lies 0.74 eV lower. Among the states within 0.1 eV of the edge, that vertical distance falls to about 0.69 eV. The other spin's edge lies about 0.91 eV lower.", "The gap of these bands, 1.28 eV, is well under HSE06's, 2.49, but HSE06 can overstate the gaps of such compounds, so either may be the nearer.", "The remaining notes are on the crystal's structure and ground state.", "An atom of Mn has a shortest bond of 1.75 Å, against 1.91 in the starting structure. So it may have ended in a lower spin state than the real crystal's, and then the structure, moments and gap aren't the real one's.", "The crystal's relaxation began in space group I23 with 33 atoms in the primitive cell, and didn't keep that symmetry.", "The magnetic order is undecided, since the lowest states are too close to rank with confidence. The spins lie 8.8 Å or more apart and hardly couple, so they would be paramagnetic at all but the lowest temperatures.", "The gap depends on the order: in r²SCAN+U and on the same k-points, another state, with opposed spins and no net moment, has a gap that is 0.06 eV wider."], "on_the_method": {"known_error": "We have no test on magnets or on bands as narrow as its electrons' and holes', whose masses depend strongly on the functional and the U, and whose real carriers often hop as small polarons."}}, "run_times": {"this_property": ["r²SCAN+U single point with band energies, 4 runs (33 atoms, 120 k-points, spin-polarised): from 3.4 min (bands at 63 k-points) to 8.1 min (bands at 320 k-points) on 16 vCPUs (AMD EPYC), summing to 26 min.", "BoltzTraP2, band interpolation and Boltzmann transport (33 atoms, 3 bands, 320 irreducible k-points): 3 s on 4 vCPUs (AMD EPYC).", "Together these used 7.0 vCPU-hours."]}}